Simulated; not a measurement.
{"formula": "Tl6TeS2", "space_group": "P31m", "property": "refractive index and optical absorption", "method": {"name": "r²SCAN+rVV10 by independent particles, moved to HSE06's gap, without excitons, local fields, phonons or spin–orbit coupling", "program": "dft", "known_error": "In our tests on 54 crystals with direct gaps over 1.2 eV, it missed the refractive index measured below the gap by 3% on average, while Abbe numbers were about a quarter too high, and absorption near the edge was often only half the measured."}, "notes": ["Local fields would lower the index and the absorption most for light polarised perpendicular to its layers. In our tests on four layered semiconductors, that index less the one within the layers was 0.2 to 0.6 too high, so a large birefringence may be half the real one, and a small one many times too small or of the wrong sign. If p, d or f levels of Tl and Te form a band edge, spin–orbit coupling mixes them, which can shrink the spread between polarisations.", "The onsets share the error of HSE06's gap. In our tests on 56 compounds of Tl, Pb or Bi, HSE06 without spin–orbit coupling missed the measured gap by 0.5 eV on average, and was usually too wide.", "The remaining notes are on the crystal's structure and ground state.", "Without spin–orbit coupling, a narrow gap in r²SCAN+rVV10 of a compound of Sb, Te, Hg or Tl can be too wide as well as too narrow.", "With spin–orbit coupling a gap in r²SCAN+rVV10 is usually too narrow, so it needn't be nearer the real one than the gap without."], "caution": "Some of these results are doubtful; see the notes after them.", "structure": {"cell": {"a": 7.201, "c": 6.153}, "sites": [["Tl", "3c", 0.2858, 0, 0], ["Tl", "3c", 0.5718, 0, 0.4592], ["Te", "1a", 0, 0, 0.5743], ["S", "2b", "1/3", "2/3", 0.782]], "relaxed_in": "r²SCAN+rVV10", "starting_structure": "a calculated one, made by putting other elements into a structure from the Materials Project or the Crystallography Open Database and relaxing it with the learned potential PET-OMat"}, "values": {"refractive_index_at_long_wavelengths": 3.58, "electronic_permittivity": 12.8, "refractive_index_at_589_nm": 4.84, "refractive_index_at_589_nm_by_polarisation": {"across c": 4.74, "along c": 5.04}, "birefringence_at_long_wavelengths": 0.135, "birefringence_at_589_nm": 0.298, "abbe_number": null, "onset_of_direct_absorption_at_1_per_μm_eV": 1.46, "onset_above_band_gap_eV": 0.2, "onset_of_direct_absorption_at_10_per_μm_eV": 1.77, "direct_absorption_at_589_nm_per_μm": 34, "efficiency_of_an_ideal_solar_cell_0.5_μm_thick_by_direct_absorption_percent": 26.6}, "ground_state": {"method": "r²SCAN+rVV10", "program": "dft", "energy_above_hull_meV_per_atom": 7, "magnetic_order": "none"}, "notes_on_the_results": {"notes": ["Every transition is moved up by 0.17 eV, which makes the least direct gap 1.44 eV, as in HSE06. The band gap in HSE06 is 1.26 eV, and without phonons nothing is absorbed between the two.", "The transition across r²SCAN+rVV10's least direct gap, at L, is allowed: its Kane energy 2|p|²/m is 2.25 eV, as a mean over polarisations (0.26 across c and 6.2 along c).", "Some polarisation reaches 1 per μm at 1.44 eV, and at 1.66 eV all of them do, a spread of 0.23 eV. By axis, it is first reached at 1.66 eV across c and 1.44 eV along c.", "Up to 8 eV, the mean ε₂, smoothed by 0.1 eV, has a peak of 19 at 3.3 eV.", "Light of 589 nm lies above the direct gap, so the index there is the real part of a complex one, which we haven't tested and which can change fast with the wavelength. The mean index doesn't rise from 656 nm to 486, where it is 4.90 and 4.24, so it has no Abbe number.", "Sunlight (AM1.5G) offers 37.0 mA/cm² above the band gap of 1.26 eV, of which a film 500 nm thick on a mirror, with no reflection at its front, absorbs 30.1 by direct transitions. With only the radiative loss of a perfect absorber with that gap, a film's efficiency would be 26.6%.", "Spin–orbit coupling, which is left out, narrows the least direct gap by 0.25 eV, and may move the onsets by as much.", "The remaining notes are on the crystal's structure and ground state.", "The crystal's relaxation moved far from the starting structure."]}, "run_times": {"this_property": ["HSE06 single point with band energies (9 atoms, 80 k-points, bands at 8 k-points): 1.7 min on 16 vCPUs (Intel Xeon).", "r²SCAN+rVV10 single point with independent-particle optics (9 atoms, 80 k-points, 102 bands, k·p interpolation between the k-points): 33 s on 4 vCPUs (AMD EPYC).", "r²SCAN+rVV10 single point with independent-particle optics (9 atoms, 80 k-points, 1 k-point for the optics, 15 empty bands): 19 s on 4 vCPUs (AMD EPYC).", "Together these used 31 vCPU-minutes."]}}